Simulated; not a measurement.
{"formula": "Al11O15N", "space_group": "P1", "property": "pair of antisites", "of": {"defect": "N and O on each other's sites", "charge": 0}, "method": {"name": "r²SCAN supercell, relaxed in a fixed cell", "program": "dft", "known_error": "It wasn't checked against measurement; in our tests larger cells changed it by up to 0.52 eV, and may change it by more where the two atoms aren't neighbours or leave their sites."}, "notes": ["Two nearby atoms of unlike elements, from among N and O, were exchanged in a supercell of 108 atoms that repeats every 11.1 Å, and all atoms were relaxed in the fixed cell.", "Only the neutral defect was calculated, though in a crystal with a gap a charged one may cost less.", "An element's sites are numbered in the order in which the structure lists them.", "The remaining notes are on the crystal's structure and ground state.", "The gap in r²SCAN is typically 20 to 30% too narrow, by our tests."], "structure": {"cell": {"a": 5.58, "b": 5.642, "c": 7.872, "alpha": 89.85, "beta": 88.84, "gamma": 89.77}, "sites": [["Al", "1a", 0, 0, 0], ["Al", "1a", 0.0009, 0.4875, 0.0002], ["Al", "1a", 0.0145, 0.2455, 0.6168], ["Al", "1a", 0.0311, 0.7396, 0.3555], ["Al", "1a", 0.2668, 0.2421, 0.2382], ["Al", "1a", 0.2721, 0.7498, 0.7372], ["Al", "1a", 0.5007, 0.745, 0.1191], ["Al", "1a", 0.5196, 0.236, 0.8568], ["Al", "1a", 0.5343, 0.002, 0.4844], ["Al", "1a", 0.5328, 0.4884, 0.4743], ["Al", "1a", 0.7596, 0.7499, 0.738], ["O", "1a", 0.0163, 0.9745, 0.7453], ["O", "1a", 0.0171, 0.5157, 0.7461], ["O", "1a", 0.035, 0.4869, 0.2278], ["O", "1a", 0.0365, 0.9951, 0.2283], ["O", "1a", 0.242, 0.7405, 0.978], ["O", "1a", 0.2484, 0.2436, 0.9927], ["O", "1a", 0.2812, 0.2465, 0.4818], ["O", "1a", 0.283, 0.7342, 0.4968], ["O", "1a", 0.497, 0.4889, 0.245], ["O", "1a", 0.4975, 0.9958, 0.2508], ["O", "1a", 0.5161, 0.5079, 0.7297], ["O", "1a", 0.7531, 0.2488, 0.4987], ["O", "1a", 0.7619, 0.7383, 0.4896], ["O", "1a", 0.7754, 0.7425, 0.9853], ["O", "1a", 0.7877, 0.2458, 0.972], ["N", "1a", 0.5149, 0.9737, 0.727]], "relaxed_in": "r²SCAN", "starting_structure": "a calculated one from the Materials Project"}, "values": {"energy_to_exchange_two_nearby_atoms_eV": -0.17}, "ground_state": {"method": "r²SCAN", "program": "dft", "energy_above_hull_meV_per_atom": 53, "magnetic_order": "none"}, "notes_on_the_results": {"notes": ["The cheapest pair is N–O13 (2.65 Å), whose exchange takes −0.17 eV. Since that is below zero, the crystal is lower with some atoms exchanged than in this order.", "The mean distance to the atoms that were nearest to each site goes from 1.86 to 1.93 Å with O on N's site (4 Al, which end at 1.80 to 2.11 Å) and from 1.91 to 1.85 Å with N on O13's site (4 Al).", "The crystal's gap in r²SCAN is 5.05 eV, and the swap leaves no level deep in it, and no free electrons or holes.", "A learned potential (PET-OMat) gave DFT its first guesses, and found no other low minimum by pushing the atoms around this pair, leaving aside any in which it goes back. Also relaxed: N–O14 (2.84 Å), 0.02 eV higher; N–O2 (3.80 Å), 0.18 eV higher; N–O1 (2.78 Å), 0.25 eV higher; N–O11 (2.63 Å), 0.26 eV higher; N–O1 (2.80 Å), 0.28 eV higher; N–O7 (2.80 Å), 0.30 eV higher; N–O6 (2.96 Å), 0.30 eV higher; N–O2 (4.16 Å), 0.32 eV higher; N–O2 (4.12 Å), 0.33 eV higher; N–O8 (2.63 Å), 0.36 eV higher; N–O5 (2.80 Å), 0.39 eV higher; N–O11 (3.01 Å), 0.42 eV higher. Further pairs were relaxed only with that potential, which puts N–O15 (2.92 Å), N–O12 (2.70 Å), N–O10 (3.75 Å) and 15 more higher, though it can misrank them. The relaxation kept any symmetry that the pair has, which may be all that stops its atoms from going back."]}, "run_times": {"this_property": ["The learned potential PET-OMat, relaxations of a supercell with an antisite pair (108 atoms, 31 defect positions): 2.9 min on 16 vCPUs (AMD EPYC).", "r²SCAN relaxation in a fixed cell, 14 runs (108 atoms, 8 k-points, 4 steps): 17 to 36 s each on 16 vCPUs (AMD EPYC), summing to 6.3 min.", "r²SCAN single point, 29 runs: from 15 s (27 atoms, 108 k-points) to 50 s (108 atoms, 8 k-points, spin-polarised) on 16 vCPUs (AMD EPYC), summing to 18 min.", "r²SCAN single point (27 atoms, 32 k-points): 14 s on 4 vCPUs (AMD EPYC).", "Together these used 7.3 vCPU-hours.", "Its runs, timed or not, include those on the perfect crystal."]}}